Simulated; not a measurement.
{"formula": "ZnBeTe2", "space_group": "R3m", "property": "electronic permittivity and Born charges", "method": {"name": "HSE06 perturbation theory, with the ions held, on the structure from r²SCAN+rVV10", "program": "dft", "known_error": "In our tests of HSE06 on 19 crystals without moments, the electronic permittivity was typically 2% from the measured one, and at worst 35% too low."}, "notes": ["The indices and the reflectance, at normal incidence, hold well below the gap and above the vibrations, and the polarisability is by Clausius and Mossotti's relation. A single permittivity is a mean over directions, and the single index and the reflectance follow from the mean electronic permittivity. The principal indices are listed lowest first, and the birefringence is their spread.", "Tensors have x along a and y in the plane of a and b, and a Born tensor is that of the atom at its site's listed position, with a row for each direction of the field. An element's sites are numbered in the structure's order.", "The structure's stability wasn't tested in HSE06.", "The values leave out spin–orbit coupling.", "The remaining notes are on the crystal's structure and ground state.", "The gap in r²SCAN+rVV10 is typically 20 to 30% too narrow, by our tests.", "With spin–orbit coupling a gap in r²SCAN+rVV10 is usually too narrow, so it needn't be nearer the real one than the gap without."], "caution": "Some of these results are doubtful; see the notes after them.", "values": {"electronic_permittivity": 7.07, "refractive_index": 2.66, "principal_refractive_indices": [2.652, 2.652, 2.673], "birefringence": 0.021, "reflectance_below_the_gap": 0.206, "electronic_polarisability_Å3_per_formula_unit": 16.1, "electronic_permittivity_tensor": [[7.03, 0, 0], [0, 7.03, 0], [0, 0, 7.14]], "born_charges_e": [{"site": "Zn", "mean": 1.9, "tensor": [[1.86, 0, 0], [0, 1.86, 0], [0, 0, 1.97]]}, {"site": "Be", "mean": 1.58, "tensor": [[1.6, 0, 0], [0, 1.6, 0], [0, 0, 1.52]]}, {"site": "Te1", "mean": -1.64, "tensor": [[-1.71, 0, 0], [0, -1.71, 0], [0, 0, -1.51]]}, {"site": "Te2", "mean": -1.83, "tensor": [[-1.75, 0, 0], [0, -1.75, 0], [0, 0, -1.99]]}]}, "structure": {"cell": {"a": 4.146, "c": 20.369}, "sites": [["Zn", "3a", 0, 0, 0], ["Be", "3a", 0, 0, 0.4988], ["Te", "3a", 0, 0, 0.1286], ["Te", "3a", 0, 0, 0.6184]], "relaxed_in": "r²SCAN+rVV10", "starting_structure": "a calculated one from the Alexandria database"}, "ground_state": {"method": "r²SCAN+rVV10", "program": "dft", "energy_above_hull_meV_per_atom": 28, "magnetic_order": "none"}, "notes_on_the_results": {"notes": ["Those differ slightly, which adds to the error of any difference between the runs, and can by itself fail a check.", "The field's first k-mesh was too coarse, so HSE06's response is from a finer one."]}, "run_times": {"this_property": ["HSE06 single point (4 atoms, 49 k-points): 18 s on 16 vCPUs (Intel Xeon).", "HSE06 DFPT permittivity and Born charges with their ground state (4 atoms, 49 k-points): 82 s on 16 vCPUs (Intel Xeon).", "r²SCAN DFPT permittivity and Born charges with their ground state (4 atoms, 49 k-points): 22 s on 4 vCPUs (Intel Xeon).", "r²SCAN DFPT permittivity and Born charges with their ground state (4 atoms, 196 k-points, further k-points of its own for the field's response): 33 s on 4 vCPUs (Intel Xeon).", "HSE06 DFPT permittivity and Born charges with their ground state (4 atoms, 196 k-points, further k-points of its own for the field's response): 48 s on 32 vCPUs (Intel Xeon).", "Together these used 56 vCPU-minutes."]}}